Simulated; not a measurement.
{"formula": "YTaB4", "space_group": "P6/mmm", "property": "relaxed structure and formation energy", "method": {"name": "r²SCAN", "program": "dft", "known_error": "On alloys and other crystals with few anions or none in our tests, it missed measured formation enthalpies by 0.05 eV per atom and volumes by 1.5% on average. Its competing phases and elements may have used one too. Put on one zero, their energies agreed within 0.13 meV per atom in nine of ten, but about one magnetic run in fifty ended in another state."}, "notes": ["A learned potential took the relaxation's first steps, and DFT finished it. No distortion of lower symmetry was looked for, except any that an order of spins or orbitals brings, so the crystal may be unstable against one.", "The values with spin–orbit coupling rest on a further run, with no atom moved. All the others leave it out.", "The hull is built from a list of measured and predicted phases of these elements, in the same method. Most of those were relaxed by a learned potential and then loosely by DFT, which in a few left the potential's cell as it was.", "In our tests the cohesive energies of 22 transition metals missed by 0.4 eV per atom on average, and a compound carries its elements' errors in proportion.", "The states at the Fermi level are averaged over about 0.1 eV."], "values": {"formation_energy_eV_per_atom": -0.789, "energy_above_hull_meV_per_atom": 0, "cohesive_energy_eV_per_atom": 6.93, "band_gap_eV": 0.0, "states_at_fermi_level_per_eV_per_atom": 0.15, "unenhanced_sommerfeld_coefficient_mJ_per_K2_per_mol_of_atoms": 0.35, "density_g_per_cm3": 8.39, "volume_Å3_per_atom": 10.33, "magnetic_order": "none", "formation_energy_with_spin_orbit_eV_per_atom": -0.786, "band_gap_with_spin_orbit_eV": 0.0, "states_at_fermi_level_with_spin_orbit_per_eV_per_atom": 0.15, "dimensions_of_bonding": 3, "is_polar": false, "nearest_neighbours_Å": {"B–B": 1.81, "Ta–B": 2.45, "Y–B": 2.68}, "neighbours": {"Y": "12 B at 2.68 Å, 6 Y at 3.14 Å and 2 Ta at 3.63 Å", "Ta": "12 B at 2.45 Å, 6 Ta at 3.14 Å and 2 Y at 3.63 Å", "B": "3 B at 1.81 Å, 3 Ta at 2.45 Å and 3 Y at 2.68 Å"}, "lowest_mixture_of_other_formulas": [{"formula": "Y2B5", "space_group": "P2_1/c", "share_of_atoms": 0.389, "formation_energy_eV_per_atom": -0.668, "structure_is_by_analogy": true}, {"formula": "TaB", "space_group": "Cmcm", "share_of_atoms": 0.333, "formation_energy_eV_per_atom": -0.884, "structure_is_from": "the Materials Project"}, {"formula": "YB4", "space_group": "P4/mbm", "share_of_atoms": 0.278, "formation_energy_eV_per_atom": -0.66, "structure_is_from": "the Materials Project"}], "energy_above_that_mixture_meV_per_atom": -51}, "structure": {"cell": {"a": 3.139, "c": 7.26}, "sites": [["Y", "1a", 0, 0, 0], ["Ta", "1b", 0, 0, 0.5], ["B", "4h", "1/3", "2/3", 0.2728]], "relaxed_in": "r²SCAN", "before_relaxation": {"source": "a calculated one from the Open Quantum Materials Database", "space_group": "P6/mmm", "cell": {"a": 3.147, "c": 7.256}, "sites": [["Y", "1a", 0, 0, 0], ["Ta", "1b", 0, 0, 0.5], ["B", "4h", "1/3", "2/3", 0.272]]}}, "notes_on_the_results": {"notes": ["The formation energy is relative to hcp Y (ferromagnetic in r²SCAN, unlike the real metal; the moments lower it by about 40 meV per atom), bcc Ta and α-rhombohedral B.", "Learned potentials relaxed some other structures of this formula and put them higher, and DFT didn't calculate them. The nearest is in space group Pbam, and is estimated to lie about 90 meV per atom higher.", "The relaxed crystal is itself among the listed phases, one from OQMD.", "No lower state came from starting with parallel spins.", "Its electrons could fill whole bands, but these overlap the next by at least 0.98 eV."]}, "run_times": {"relaxation_and_ground_state": ["The learned potential PET-MAD, first guess at the structure, which DFT may not use (6 atoms): 11 s on 4 vCPUs (Intel Xeon).", "r²SCAN single point, 5 runs (6 atoms): from 5 s (605 k-points, light settings) to 8 s (1,792 k-points) on 4 vCPUs (AMD EPYC), summing to 34 s.", "r²SCAN relaxation (6 atoms, 864 k-points, 6 steps): 20 s on 4 vCPUs (AMD EPYC).", "r²SCAN single point with band energies (6 atoms, 882 k-points, bands at 260 k-points): 14 s on 4 vCPUs (AMD EPYC).", "r²SCAN single point with density of states (6 atoms, 324 k-points, 2,592-point k-mesh for the density of states): 7 s on 4 vCPUs (AMD EPYC).", "r²SCAN+SOC single point with density of states (6 atoms, 324 k-points, 2,592-point k-mesh for the density of states): 10 s on 16 vCPUs (AMD EPYC).", "Together these used 8.4 vCPU-minutes."]}}